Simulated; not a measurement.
{"formula": "Ba3Ir2H12", "space_group": "P-3m1", "property": "elastic stiffness", "method": {"name": "r²SCAN, from the stresses under strains of about 1% with the atoms relaxed, at 0 K", "program": "dft", "known_error": "In our tests of r²SCAN on semiconductors and insulators without moments, the bulk modulus was typically 6% from the measured one (167 crystals), and the shear modulus 4%, mostly too high (57)."}, "notes": ["The constants are the independent ones, in Voigt's notation, with x along a and y in the plane of a and b.", "The first three moduli are a polycrystal's, as Hill's means of Reuss's and Voigt's bounds, and they give the sound speeds and the Debye temperature. The hydrostatic bulk modulus is a single crystal's, in the limit of zero pressure. The minimum conductivity is Cahill's estimate of what vibrations alone would carry in the same solid fully disordered, at high temperature, and isn't the crystal's.", "An elastically stable crystal can still have unstable vibrations.", "The values leave out spin–orbit coupling.", "The remaining notes are on the crystal's structure and ground state.", "The gap in r²SCAN is typically 20 to 30% too narrow, by our tests.", "With spin–orbit coupling a gap in r²SCAN is usually too narrow, so it needn't be nearer the real one than the gap without."], "values": {"bulk_modulus_GPa": 36.8, "shear_modulus_GPa": 16.6, "young_modulus_GPa": 43.2, "poisson_ratio": 0.3, "elastically_stable": true, "elastic_constants_GPa": {"C11": 64.2, "C12": 29.3, "C13": 23.2, "C33": 54.1, "C44": 16.9, "C14": -5.7}, "density_g_per_cm3": 5.81, "hydrostatic_bulk_modulus_GPa": 36.6, "bulk_modulus_bounds_GPa": [36.6, 37.1], "shear_modulus_bounds_GPa": [15.8, 17.4], "universal_anisotropy_index": 0.52, "bulk_over_shear_modulus": 2.22, "young_moduli_along_x_y_z_GPa": [43.7, 43.7, 42.6], "linear_compressibilities_along_x_y_z_per_TPa": [7.76, 7.76, 11.8], "longitudinal_sound_speed_km_per_s": 3.18, "transverse_sound_speed_km_per_s": 1.69, "mean_sound_speed_km_per_s": 1.89, "debye_temperature_K": 235, "minimum_lattice_thermal_conductivity_W_per_m_K": 0.64}, "structure": {"cell": {"a": 5.48, "c": 8.887}, "sites": [["Ba", "1a", 0, 0, 0], ["Ba", "2d", "1/3", "2/3", 0.3592], ["Ir", "2d", "1/3", "2/3", 0.7596], ["H", "6i", 0.1867, 0.8133, 0.6528], ["H", "6i", 0.4733, 0.5267, 0.8716]], "relaxed_in": "r²SCAN", "starting_structure": "a calculated one from the Materials Project"}, "ground_state": {"method": "r²SCAN", "program": "dft", "energy_above_hull_meV_per_atom": 0, "magnetic_order": "none"}, "run_times": {"this_property": ["r²SCAN relaxation in a fixed cell for the elastic constants, 5 runs (17 atoms, 108 k-points): from 9 s (3 steps) to 15 s (5 steps) on 16 vCPUs (AMD EPYC), summing to 61 s."]}}